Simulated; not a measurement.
{"formula": "YCoO3", "space_group": "Pnma", "property": "point defect", "of": {"defect": "Cl on O's site", "site": ["O", "8d", 0.2, 0.5488, 0.6945]}, "method": {"name": "DD-RSH-CAM supercell at one k-point, with the atoms held where r²SCAN left them after a search in PBEsol, and corrected for its size", "program": "VASP 6.6.1, with our DFT code for the band gap and the permittivities, and pydefect 0.10.1 for the correction", "known_error": "Seventeen donors' levels were 0.19 eV from measured ones on average, but the six deeper than 0.1 eV were 0.4 off and the worst 1.7."}, "notes": ["Charges from +1 to −1 were calculated, in a supercell of 80 atoms whose images lie 10.3 Å apart. There, at one mean-value k-point, away from Γ, VASP relaxed eleven defect structures with PBEsol, and then, with r²SCAN, the best at each charge that the defect held. A relaxation stops, often at its first step in the second functional, once it is predicted to gain under 4 meV more in the first or 8 meV in the second, and that gain is counted. One that runs out of steps may have up to 50 meV left. The size correction (after Kumagai and Oba) uses a static permittivity of 16.7 to 17.5 by axis. Of two sites it is on the one that is lowest at a charge of +1, by 0.10 eV in PBEsol. Its other charges were started only there, and on another site its levels may differ.", "The host's Co may turn high-spin beside a defect, which wasn't sought, so lower states may have been missed.", "The remaining notes are on the crystal's structure and ground state.", "A real form can lie above another if it is made at high pressure or temperature. DFT can also misrank two forms, as r²SCAN puts rutile above anatase, and hcp Co above bcc."], "caution": "Some of these results are doubtful; see the notes after them.", "values": {"stable_charges": null, "transition_levels": null}, "structure": {"cell": {"a": 5.413, "b": 7.358, "c": 5.131}, "sites": [["Y", "4c", 0.0697, 0.25, 0.4816], ["Co", "4a", 0, 0, 0], ["O", "4c", 0.4739, 0.25, 0.5968], ["O", "8d", 0.2, 0.5488, 0.6945]], "relaxed_in": "r²SCAN", "starting_structure": "a calculated one from the Materials Project"}, "ground_state": {"method": "r²SCAN", "program": "our DFT code", "energy_above_hull_meV_per_atom": 14, "magnetic_order": "none"}, "notes_on_the_results": {"notes": ["VASP then ran DD-RSH-CAM on two of the defect's structures and on the perfect cell, with the atoms held. Those are the states that were stable in r²SCAN or might become so, and the hybrid hasn't tested any other charge. The valence-band top is the perfect cell's highest level, moved by r²SCAN's step from its k-point to the true top, and the gap of 4.6 eV is DD-RSH-CAM's by our DFT code. DD-RSH-CAM's share of exact exchange falls from 100% at short range to 12% at long range, which is the inverse of the crystal's electronic permittivity, and is half way between at 0.3 Å. Where a band edge is made of d levels whose shell isn't full, DD-RSH-CAM's gap can be far too wide: by 1 to 3 eV in the monoxides from MnO to NiO (Liu et al., 2020, J. Phys.: Condens. Matter 32, 015502). In our tests it is 0.7 eV too wide in TiO₂, whose shell is empty, and in LiCoO₂, whose cobalt has no moment, it is 6.5 eV where HSE06 gives 4.2.", "Its levels in DD-RSH-CAM aren't settled, since not every run finished soundly.", "Counting from the valence-band top, the study from r²SCAN's energies, in HSE06's gap of 3.2 eV, has (+1/0) at 2.48 eV. That puts (+1/0) 0.69 eV below HSE06's conduction-band bottom.", "These further numbers aren't settled. DD-RSH-CAM has only a state at a charge of +1, and so no level.", "The remaining notes are on the crystal's structure and ground state.", "The crystal lies 14 meV per atom above another structure of this formula, one from our own calculations in space group P2_1/m.", "At its size, the gap in r²SCAN is typically 20 to 40% too narrow, by our tests, and can be under half the real one."]}, "run_times": {"this_property": ["Our DFT code, r²SCAN DFPT permittivity and Born charges with their ground state (20 atoms, 120 k-points, further k-points of its own for the field's response): 68 s on 16 vCPUs (AMD EPYC).", "Our DFT code, RPA@r²SCAN dielectric matrix at one q-point with its ground state (20 atoms, 4 k-points, 852 empty bands, 150 eV screening cutoff): 19 s on 16 vCPUs (AMD EPYC).", "Our DFT code, DD-RSH-CAM single point (20 atoms, 90 k-points): 92 s on 16 vCPUs (AMD EPYC).", "Our DFT code, DD-RSH-CAM's screened stand-in single point with band energies (20 atoms, 90 k-points, bands at 4 k-points): 3.0 min on 16 vCPUs (AMD EPYC).", "Our DFT code, r²SCAN single point, 2 runs (20 atoms): 9 s (54 k-points) and 15 s (200 k-points) on 4 vCPUs (AMD EPYC).", "Our DFT code, HSE06 single point with band energies (20 atoms, 90 k-points, bands at 4 k-points): 3.4 min on 16 vCPUs (AMD EPYC).", "Our DFT code, r²SCAN single point with band energies (20 atoms, 96 k-points, bands at 4 k-points): 21 s on 4 vCPUs (AMD EPYC).", "Our DFT code, r²SCAN DFPT Γ-point phonons, permittivity and Born charges with their ground state (20 atoms, 120 k-points, further k-points of its own for the field's response): 3.2 min on 16 vCPUs (AMD EPYC).", "pydefect, finite-size charge corrections, 14 runs: 2 to 3 s each on 4 vCPUs, summing to 39 s.", "Its runs, timed or not, include those on the perfect crystal, and the semilocal search for the defect's structures."]}}